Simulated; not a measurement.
{"formula": "Ba2YFe3O8", "space_group": "P4/mmm", "property": "surface energy and band edges", "of": {"face": "(1 0 0)", "terminations": ["Fe3O5, with Ba2YO3 at 1.96 Å beneath it as cut", "Ba2YO3, with Fe3O5 at 1.96 Å beneath it as cut"]}, "method": {"name": "r²SCAN+U (U = 2.5 eV on Fe) on a slab", "program": "dft"}, "notes": ["The cut breaks 17.2 Ba–O (2.75 to 3.26 Å), 6.5 Fe–O (1.96 to 2.03 Å) and 4.3 Y–O (2.40 Å) bonds per nm², for the two new faces together.", "The slab's two sides differ, so its energy and stress are their means, and any pair of numbers is in the order of the terminations.", "With a U, the d or f electrons at a face may have several states, and no other was sought.", "The slab is bare and stoichiometric. A learned potential (PET-OMat) chose its cut.", "The remaining notes are on the crystal's structure and ground state.", "In our tests on oxides, the gap in r²SCAN with a U missed measured ones by 0.5 eV on average, and was about as often too wide as too narrow.", "r²SCAN+U can choose the wrong magnetic order, or give one to a crystal that really has none."], "caution": "Some of these results are doubtful; see the notes after them.", "structure": {"cell": {"a": 3.924, "c": 11.835}, "sites": [["Ba", "2g", 0, 0, 0.3376], ["Y", "1a", 0, 0, 0], ["Fe", "1d", 0.5, 0.5, 0.5], ["Fe", "2h", 0.5, 0.5, 0.1599], ["O", "2e", 0, 0.5, 0.5], ["O", "2h", 0.5, 0.5, 0.3156], ["O", "4i", 0, 0.5, 0.1173]], "relaxed_in": "r²SCAN+U (U = 2.5 eV on Fe)", "starting_structure": "a calculated one from the Materials Project", "slab": {"atoms": 140, "thickness_A": 19.6, "surface_cell": {"a": 7.85, "b": 12.47, "gamma": 108.3}}}, "values": {"mean_surface_energy_J_per_m2": null, "ionisation_energy_eV": null, "electron_affinity_eV": null}, "ground_state": {"method": "r²SCAN+U", "program": "dft", "energy_above_hull_meV_per_atom": 1, "magnetic_order": "antiferromagnetic"}, "notes_on_the_results": {"notes": ["Those differ slightly, which adds to the error of any difference between the runs, and can by itself fail a check.", "As cut, the slab seems to have an electric field inside, from a polar cut or from charge that passes between its sides, and it wasn't relaxed. Another termination of this face needn't have one. Such a field tilts a slab's levels, and makes its energy depend on its thickness. So its figures are unreliable, and none is given as a value."], "on_the_method": {"known_error": "None applies, since it gives no value."}}, "run_times": {"this_property": ["The learned potential PET-OMat, first guess at the structure, which DFT may not use (28 atoms): 10 s on 4 vCPUs (AMD EPYC).", "The learned potential PET-OMat, screening and relaxations of candidate slabs, 8 runs: from 14 s (at most 96 atoms) to 6.2 min (at most 200 atoms, 7 faces) on 16 vCPUs (AMD EPYC), summing to 19 min.", "r²SCAN+U single point, 31 runs (spin-polarised): from 22 s (28 atoms, 63 k-points) to 24 min (168 atoms, 9 k-points, cell with vacuum) on 16 vCPUs (AMD EPYC), summing to 2.3 h.", "r²SCAN+U single point, 4 runs (28 atoms, spin-polarised): from 52 s to 79 s (both of those: 48 k-points) on 4 vCPUs (AMD EPYC), summing to 4.3 min.", "r²SCAN+U single point, 4 runs (spin-polarised, cell with vacuum): from 15 min (140 atoms, 35 k-points) to 48 min (168 atoms, 28 k-points) on 32 vCPUs (AMD EPYC), summing to 2.2 h.", "r²SCAN+U single point, 2 runs (140 atoms, spin-polarised, cell with vacuum): 22 min (9 k-points) and 1.8 h (49 k-points) on 32 vCPUs.", "r²SCAN+U relaxation in a fixed cell, 11 runs (spin-polarised, cell with vacuum): from 1.7 min (84 atoms, 6 k-points, 6 steps) to 24 min (168 atoms, 6 k-points, 9 steps) on 16 vCPUs (AMD EPYC), summing to 76 min.", "r²SCAN+U relaxation in a fixed cell, 2 runs (168 atoms, spin-polarised, cell with vacuum): 37 min (9 k-points, 17 steps) and 49 min (15 k-points, 9 steps) on 32 vCPUs (AMD EPYC).", "r²SCAN+U single point with band energies (168 atoms, 28 k-points, bands at 15 k-points, spin-polarised, cell with vacuum): 31 min on 32 vCPUs (AMD EPYC).", "r²SCAN+U single point with band energies (28 atoms, 25 k-points, bands at 1 k-point, spin-polarised): 27 s on 4 vCPUs (AMD EPYC).", "r²SCAN+U single point with band energies, 5 runs (spin-polarised, cell with vacuum): from 6.3 min (140 atoms, 6 k-points, bands at 14 k-points) to 18 min (168 atoms, 8 k-points, bands at 17 k-points) on 16 vCPUs (AMD EPYC), summing to 62 min.", "HSE06 single point with band energies (28 atoms, 25 k-points, bands at 2 k-points, spin-polarised): 63 s on 16 vCPUs (AMD EPYC).", "HSE06 single point, 2 runs (112 atoms, spin-polarised, cell with vacuum): 22 min (6 k-points) and 24 min (9 k-points) on 32 vCPUs (Intel Xeon).", "HSE06 single point, 4 runs (spin-polarised, cell with vacuum): from 3.4 min (84 atoms, 2 k-points) to 15 min (112 atoms, 3 k-points) on 16 vCPUs (AMD EPYC), summing to 29 min.", "Together these used 313 vCPU-hours.", "These runs were for 8 cuts of its faces together."]}}